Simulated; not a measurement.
{"formula": "MgZn3Se4", "space_group": "P-43m", "property": "a dopant's or impurity's charge states, levels and formation energy", "of": {"defect": "In on Mg's site"}, "series": ["Guests on Mg's site in MgZn3Se4 (P-43m)", "In on Mg's site in different crystals"], "results": {"r²SCAN": {"method": {"name": "r²SCAN supercell at one k-point, searched from several starting structures in PBEsol, corrected for its size, and set against HSE06's band edges, with the energies of the states that are stable or nearly so from a larger supercell of 96 atoms", "program": "VASP 6.6.1 for the supercells and the alignment of the band edges, and our DFT code for the host's permittivities, gap in HSE06 and competing phases, with our own scripts for the search, the relaxations and the size correction", "known_error": "As it's run here, 16 levels of single donors were 0.12 eV from measured ones on average, or 39% of their mean depth. It gave no value for 4 more, which may be the harder ones. The tests of the method as it's run here weren't blind: the calculation, and our rules for which values count, were refined after results on those cases had been seen, though nothing was fitted to them. With earlier builds and no larger supercell, a blind test missed our pass mark on 20 donors, whose depths were 0.15 eV from measured ones on average (75% of the mean depth). Formation energies were checked only for 8 interstitial 3d metals in Si, and were 0.43 eV (16%) from measured ones on average, and mostly too low.", "formation_energies": "They are VASP's, all lowered by 0.03 eV, which is our DFT code's difference from it on single points at a charge of +1, each with its own elements. That is because VASP's PAW files here are lighter."}, "values": {"host_band_gap_in_HSE06_eV": 2.64, "stable_charges": [1, 0], "further_charges_may_be_stable": true, "transition_levels": [{"charges": "+1/0", "above_valence_band_eV": null, "below_conduction_band_eV": null}], "formation_energy_with_fermi_level_at_valence_band_top_eV": {"+1": -1.49, "0": null, "-1": 4.18}, "formation_energy_with_fermi_level_in_mid_gap_eV": -0.17, "growth_for_these_energies": {"favours_the_defect": "most", "chemical_potentials_from_elements_at_0_K_eV": {"In": 0.0, "Mg": -1.58}, "in_equilibrium_with": ["the phases into which the crystal would decompose, in its place", "solid InSe from the Materials Project", "solid MgSe from the Materials Project"]}, "unpaired_electrons": {"+1": 0, "0": 1}}, "bader_charges": {"method": "Bader's partition of r²SCAN's density in our DFT code, on VASP's structures and spins, in units of e. They are usually much smaller than formal charges.", "by_the_cell's_charge": {"+1": {"guest": 1.17, "atom_that_it_replaces": 1.64, "nearest_neighbours": [{"element": "Se", "count": 4, "mean_charge": -0.81, "in_the_perfect_crystal": -1.04}]}}}, "second_code": {"method": "Our DFT code repeated the stable states in r²SCAN as single points on VASP's structures and spins, with its own PAW files and its own energies of the elements. It then searched each for a lower electronic state, with the spin free and the atoms held. The structures, the band edges, any change in a larger supercell and any hydrogen-like estimate are taken from the first calculation, so those aren't checked. For a localised carrier only the closed shell at its structure was repeated, since its energy is taken from that.", "formation_energy_from_the_elements_in_mid_gap": {"VASP_eV": 1.44, "dft_eV": 1.41, "difference_as_percent": -2.2}, "search_by_charge": {"+1": "It found no state more than 0.05 eV lower."}}}, "HSE06": {"method": {"name": "HSE06 supercell at one k-point, with the atoms relaxed from where r²SCAN left them after a search in PBEsol, and corrected for its size, with r²SCAN's changes of energy in a larger supercell of 96 atoms", "program": "Our DFT code, after the semilocal runs in VASP 6.6.1, with our own scripts for the search, the relaxations and the size correction", "known_error": "As it's run here, 19 levels of single donors were 0.10 eV from measured ones on average, or 32% of their mean depth. It gave no value for 1 more, which may be the harder ones. The tests of the method as it's run here weren't blind: the calculation, and our rules for which values count, were refined after results on those cases had been seen, though nothing was fitted to them. With an earlier build of VASP, no larger supercell and the atoms held, a blind test missed our pass mark on 20 donors, whose depths were 0.13 eV from measured ones on average (59% of the mean depth)."}, "values": {"host_band_gap_eV": 2.64, "stable_charges": [1, 0], "further_charges_may_be_stable": true, "transition_levels": [{"charges": "+1/0", "rests_on": "a hydrogen-like model with r²SCAN's band mass", "above_valence_band_eV": 2.61, "below_conduction_band_eV": 0.03, "kind": "shallow donor"}]}}, "DD-RSH-CAM": {"method": {"name": "DD-RSH-CAM supercell at one k-point, with the atoms relaxed from where r²SCAN left them after a search in PBEsol, and corrected for its size, with r²SCAN's changes of energy in a larger supercell of 96 atoms", "program": "Our DFT code, after the semilocal runs in VASP 6.6.1, with our own scripts for the search, the relaxations and the size correction", "known_error": "As it's run here, 20 levels of single donors were 0.15 eV from measured ones on average, or 50% of their mean depth, and mostly too deep. The tests of the method as it's run here weren't blind: the calculation, and our rules for which values count, were refined after results on those cases had been seen, though nothing was fitted to them. With an earlier build of VASP, no larger supercell and the atoms held, a blind test missed our pass mark on 17 donors, whose depths were 0.19 eV from measured ones on average (79% of the mean depth)."}, "values": {"host_band_gap_eV": 3.37, "stable_charges": [1, -1], "further_charges_may_be_stable": true, "transition_levels": [{"charges": "+1/-1", "above_valence_band_eV": 3.33, "below_conduction_band_eV": 0.04}]}}}, "agreement": "The functionals r²SCAN, HSE06 and DD-RSH-CAM agree that this defect can turn positive (a donor level), but not on whether it can also turn negative (an acceptor level): in r²SCAN and HSE06 it is stable at a charge of +1 and 0; in DD-RSH-CAM at +1 and −1. A level counts here however deep it is, and needn't dope the crystal. Further charges may be stable in each. No level has a value in two of them. Levels that aren't settled in r²SCAN are left out of this comparison, and may differ more. These results aren't independent: the hybrids start from r²SCAN's structures and spins, or from each other's, and try no other charge, and r²SCAN takes HSE06's band edges.", "formation_energy_from_the_elements_in_mid_gap": {"about": "The guest comes from its element at 0 K, and any atom that it replaces returns to its own, so no compound limits their chemical potentials. The Fermi level is in the middle of HSE06's gap, and each method has its own lowest charge there. The elements have r²SCAN's structures and magnetic orders in each method, but for weak moments and moves worth under 0.05 eV, and any change that r²SCAN found in a larger supercell is added in each. Unless it's noted otherwise, the r²SCAN and rev-vdW-DF2 values are VASP's, shifted by our DFT code's difference from it on single points in r²SCAN. The HSE06 value comes from the same code and supercells as its levels, with no dispersion forces. The rev-vdW-DF2 value comes from single points in VASP on r²SCAN's structures and spins, at each charge within 0.5 eV of the lowest in r²SCAN. HSE06's and rev-vdW-DF2's formation energies haven't been checked against measurements.", "r²SCAN": {"program": "VASP, shifted towards our DFT code", "charge": 1, "energy_eV": 1.41}, "HSE06": {"program": "our DFT code", "charge": 1, "energy_eV": 1.37, "by_charge_with_fermi_level_at_valence_band_top_eV": {"+1": 0.05}}, "rev-vdW-DF2": {"program": "VASP, shifted towards our DFT code", "charge": 1, "energy_eV": 1.47}, "agreement": {"on_the_sign": "they agree", "spread_eV": 0.1, "spread_as_percent_of_the_mean_size": 7}}, "explaining_quantities": {"about": "These are for the first supercell, and the charges that came out stable, except those whose energy is only an estimate. Each functional relaxes from the last one's structure, and stops once it's predicted to gain under 8 meV more (16 in r²SCAN, after its first step), so distances may be a few hundredths of an Å off its own minimum, or still the last one's. One k-point can split bonds that should be equal, by as much as 6% for a soft centre in a narrow gap, and so a splitting of that size doesn't show a real distortion. A guest's move off its site may be false too. Orbitals are Kohn–Sham ones at the supercell's one k-point, which misses the band edges, and count from that functional's own valence-band top with no correction for the cell's charge, so they aren't transition levels. The nearest atoms needn't all be bonded.", "host_band_edges_on_r²SCAN's_structure_with_the_mean_potentials_aligned": {"r²SCAN": {"valence_band_top_eV": 0.0, "conduction_band_bottom_eV": 2.12}, "HSE06": {"valence_band_top_eV": -0.35, "conduction_band_bottom_eV": 2.29}}, "host_static_permittivity_in_r²SCAN_principal_values": [8.8, 8.8, 8.8], "r²SCAN": {"moments_and_shares": "within VASP's atomic spheres", "nearest_atoms_of_the_replaced_atom_Å": {"Se": [2.54, 2.54, 2.54, 2.54]}, "by_charge": {"+1": {"no_atom_moved_in_this_functional": true, "nearest_atoms_Å": {"Se": [2.59, 2.6, 2.6, 2.6]}, "guest_off_its_site_Å": 0.01, "largest_move_of_a_host_atom_Å": 0.07, "the_cell's_moment_μB": 0, "highest_filled_orbital": {"eV": -0.49, "percent_on_the_guest": 0}, "lowest_empty_orbital": {"eV": 2.88, "percent_on_the_guest": 33}}, "0": {"is_settled": false, "nearest_atoms_Å": {"Se": [2.73, 2.74, 2.74, 2.74]}, "guest_off_its_site_Å": 0.03, "largest_move_of_a_host_atom_Å": 0.22, "percent_of_the_trapped_carrier_on_the_guest": 36}}}, "HSE06": {"moments_and_shares": "Hirshfeld's and Voronoi's, in our DFT code", "nearest_atoms_of_the_replaced_atom_Å": {"Se": [2.54, 2.54, 2.54, 2.54]}, "by_charge": {"+1": {"nearest_atoms_Å": {"Se": [2.56, 2.56, 2.57, 2.57]}, "guest_off_its_site_Å": 0.0, "largest_move_of_a_host_atom_Å": 0.06, "the_cell's_moment_μB": 0, "highest_filled_orbital": {"eV": -0.52, "percent_on_the_guest": 0}, "lowest_empty_orbital": {"eV": 3.61, "percent_on_the_guest": 24}}}}, "DD-RSH-CAM": {"moments_and_shares": "Hirshfeld's and Voronoi's, in our DFT code", "nearest_atoms_of_the_replaced_atom_Å": {"Se": [2.53, 2.53, 2.53, 2.53]}, "by_charge": {"+1": {"nearest_atoms_Å": {"Se": [2.56, 2.57, 2.57, 2.57]}, "guest_off_its_site_Å": 0.01, "largest_move_of_a_host_atom_Å": 0.06, "the_cell's_moment_μB": 0, "highest_filled_orbital": {"eV": -0.51, "percent_on_the_guest": 0}, "lowest_empty_orbital": {"eV": 4.28, "percent_on_the_guest": 26}}, "-1": {"nearest_atoms_Å": {"Se": [2.74, 2.74, 2.75], "Zn": [3.03, 3.05, 3.06]}, "guest_off_its_site_Å": 1.37, "largest_move_of_a_host_atom_Å": 0.35, "the_cell's_moment_μB": 0, "highest_filled_orbital": {"eV": 2.17, "percent_on_the_guest": 31}, "lowest_empty_orbital": {"eV": 4.86, "percent_on_the_guest": 2}}}}}, "structure": {"host": {"relaxed_in": "r²SCAN", "relaxed_by": "our DFT code", "cell": {"a": 5.738}, "sites": [["Mg", "1a", 0, 0, 0], ["Zn", "3c", 0, 0.5, 0.5], ["Se", "4e", 0.2562, 0.2562, 0.2562]], "starting_structure": "an ordered model of a disordered alloy, made by putting other elements into a structure from the Materials Project or the Crystallography Open Database and relaxing it with the learned potential PET-OMat"}, "defect_in_r²SCAN": {"supercell_vectors_Å": [[-5.738, -5.738, 5.738], [-5.738, 5.738, 5.738], [-5.738, 0.0, -11.475]], "the_16_nearest_atoms_from_the_guest_by_charge_Å": {"+1": [["Se", -1.5, 1.49, -1.5], ["Se", 1.5, 1.49, 1.51], ["Se", 1.5, -1.5, -1.5], ["Se", -1.5, -1.5, 1.5], ["Zn", 2.9, 2.88, -0.03], ["Zn", -2.9, 2.88, 0.03], ["Zn", 0.03, 2.89, -2.9], ["Zn", -0.05, -2.9, -2.89], ["Zn", -2.89, 0.02, 2.89], ["Zn", 2.9, 0.03, -2.89], ["Zn", -0.03, 2.89, 2.9], ["Zn", -2.9, -2.9, -0.05], ["Zn", 0.05, -2.9, 2.89], ["Zn", 2.89, -2.9, 0.05], ["Zn", -2.91, -0.06, -2.89], ["Zn", 2.9, -0.06, 2.9]], "0, not settled": [["Se", -1.57, -1.61, 1.56], ["Se", 1.57, 1.57, 1.61], ["Se", 1.55, -1.63, -1.56], ["Se", -1.61, 1.56, -1.58], ["Zn", 2.87, -0.04, -2.87], ["Zn", 2.89, 2.87, 0.01], ["Zn", -0.01, 2.88, -2.89], ["Zn", -2.9, -0.04, 2.89], ["Zn", -2.93, 2.87, 0.01], ["Zn", -0.03, 2.89, 2.92], ["Zn", 2.88, -0.04, 2.92], ["Zn", -2.92, -0.04, -2.9], ["Zn", 2.89, -2.94, 0.02], ["Zn", -0.02, -2.93, 2.91], ["Zn", -0.02, -2.95, -2.9], ["Zn", -2.92, -2.93, 0.0]]}}}, "notes": {"on all the methods": ["Charges from +1 to −1 were calculated, in a supercell of 48 atoms whose images lie 9.9 Å apart. There, at one mean-value k-point, away from Γ, VASP relaxed 21 defect structures with PBEsol, and then, with r²SCAN, the best at each charge that the defect held. A relaxation stops, often at its first step in the second functional, once it is predicted to gain under 4 meV more in the first or 8 meV in the second (16 after its first step), and that gain is counted. One that runs out of steps may have up to 50 meV left. The size correction (after Kumagai and Oba) uses a static permittivity of 8.8. Of the structures in PBEsol, 8 began from random distortions, at charges of +1 and 0. Where PBEsol left other forms near the best there, the lowest few were relaxed in r²SCAN too. Last, two in PBEsol began from the best structure of a nearby charge. That stage found no clearly lower state that is counted.", "Only the nearest neighbours are listed, so longer bonds may be left out.", "Every value leaves out spin–orbit coupling, which in r²SCAN narrows the host's gap by 0.12 eV (6%).", "The host was relaxed with its symmetry kept. On a coarser k-mesh that both codes took, VASP's gap with the supercell's PAW files differs from our DFT code's in HSE06 by −0.017 eV (−0.7%), and in DD-RSH-CAM by −0.040 eV (−1.2%).", "DD-RSH-CAM's share of exact exchange comes from the electronic permittivity in r²SCAN, and wasn't made self-consistent. Fitted to the screening in the random-phase approximation on r²SCAN's bands, its inverse range is 1.21 Å⁻¹.", "The search can still miss a lower structure. In 91 settled defects of a random sample, twelve further random starting structures at each charge that they held lowered the least energy at some Fermi level by over 0.1 eV in 11, in r²SCAN's first supercell. The median of those falls was 0.4 eV (17% of the gap), and the largest 1.9 eV. Counting unstable charges too, 27 of 424 states fell by over 0.1 eV. This record's values include no such further random structures.", "To scale any error here, 0.1 eV is 3.8% of this crystal's gap in HSE06. The tests and other runs of ours that the methods' notes cite mostly used earlier builds of the programs."], "on r²SCAN": ["Aligned by the mean electrostatic potential, HSE06's valence-band top lies 0.35 eV below r²SCAN's, and its conduction-band bottom 0.17 eV above r²SCAN's, whose gap is 2.12 eV with the supercell's settings. Unless it is said below, a deep level stays put while those edges move, so its depth changes by that edge's shift.", "With r²SCAN, VASP also relaxed the states that are stable or nearly so in a larger supercell, of 96 atoms whose images lie 14.1 Å apart, and corrected them likewise. That changed their energies by −0.01 eV at +1, −0.05 eV at 0 and −0.05 eV at 0 with the electron trapped. The results include those changes, while the structures are the first cell's. Any other charge takes the change of the nearest one that was repeated without a trapped carrier. Counting from the valence-band top, the first cell alone gave (+1/0) at 2.58 eV. Not all of that is settled.", "It isn't known whether the defect can turn negative.", "At a charge of +1, it has 4 Se at 2.60 Å, where Mg had 4 Se at 2.55 Å. At a charge of 0 the defect has the localised electron. 36% of its orbital is on one In, with 51% in all on four Se nearby. The In's 4 bonds to Se, of 2.60 Å, lengthen by 0.14 Å.", "At a charge of −1 it or the atoms near it can rearrange, but the best such structure that was found misses being stable by 0.50 eV where it comes nearest: it has 3 Se at 2.76 Å and 3 Zn at 3.00 to 3.03 Å, where Mg had 4 Se at 2.55 Å (of which 1 Se is now 3.66 Å away), and lies 1.4 Å off the site.", "These energies put the crystal 14 meV per atom above its competing phases of other formulas, which is within the functional's error, so it is taken as level with them, which narrows the chemical potentials' range or fixes them.", "These further numbers aren't settled. The distortion that traps the electron costs 0.55 eV, so that its light would peak at 1.99 eV.", "At a charge of 0 the electron is loosely trapped. In our tests such ones came out up to 1.1 eV deeper than in HSE06, so that charge's energy and levels aren't settled.", "These numbers aren't settled, and are only for information. With the Fermi level at the valence-band top, the formation energy came out at 1.04 eV at a charge of 0. A localised carrier's energy is from an orbital of the distorted cell without it, and moves with its band edge from r²SCAN to HSE06. Counted from the valence-band top, the runs put the level (+1/0) at 2.54 eV.", "With the Fermi level less than 1.49 eV above the valence-band top its energy is below zero, so it would form until it had pushed the Fermi level back.", "HSE06 often makes so wide a gap too narrow, by a few tenths of an eV or, in the widest, by over 2 eV, so levels may lie further from one edge or both than is given, and one just inside the true gap may be missed. The edges' error also passes into the formation energies of charged states, and of those with a shallow or localised carrier.", "The chemical potentials rest on energies at 0 K in r²SCAN, by our DFT code, of the elements, the host and any competing phases, each relaxed within its symmetry and searched for lower magnetic states in small cells. Those phases were picked from lists of known and predicted crystals by earlier calculations and learned potentials' estimates, so one may have been missed. Unmeasured cells that seem to be only the host with a little of the guest weren't counted.", "The formation energy depends only on the difference between the two chemical potentials, and other pairs may give the same."], "on HSE06": ["Our DFT code then relaxed the perfect cell and four of the defect's structures in HSE06, on the same lattice. The perfect cell's atoms hardly moved. The valence-band top and the gap of 2.64 eV are HSE06's by our DFT code for the crystal's own cell, whose atoms were relaxed likewise, but on a k-mesh and with its symmetry kept. That hardly changed the gap.", "At each structure's end our DFT code searched for a lower electronic state, with the net spin free. The atoms were held in that search, so it can miss a state that is lower only once they have moved. For the states that count it found none more than 0.03 eV lower.", "With r²SCAN, VASP also relaxed the states that are stable or nearly so in a larger supercell, of 96 atoms whose images lie 14.1 Å apart, and corrected them likewise. That changed their energies by −0.01 eV at +1 and −0.05 eV at 0. HSE06 wasn't run in that cell, and its energies at those charges are given the same changes. Any other charge takes the change of the nearest one that was repeated without a trapped carrier. Where its own electron is spread and not trapped, that state takes the change of the one without it.", "As the Fermi level rises through the gap, the defect's charge goes from +1 to 0. (+1/0) is shallow: no deeper state of its electron was found, and a hydrogen-like model with a calculated band mass of 0.16 free-electron masses binds it by roughly 0.028 eV. No negative state was found to be stable in the gap (but no starting structure put a second electron into the first one's distortion).", "Counting from the valence-band top, the study from r²SCAN's energies, in the same gap, has (+1/0) at 2.54 eV. That study's energy at a charge of 0 isn't plain r²SCAN's, whose self-interaction tends to spread a carrier. The trapped electron's energy is taken from its orbital, as calculated in the same structure without that carrier. Not all of that study's levels are settled.", "At a charge of +1, it has 4 Se at 2.56 Å, where Mg had 4 Se at 2.55 Å.", "At a charge of −1 it can rearrange, but the best such structure that was found misses being stable by 0.54 eV where it comes nearest: it has 3 Se at 2.75 Å and 3 Zn at 3.02 to 3.05 Å, where Mg had 4 Se at 2.55 Å (of which 1 Se is now 3.61 Å away), and lies 1.4 Å off the site.", "The defect's own relaxation in HSE06 gained 0.01 eV at +1, 0.00 eV at 0 and 0.01 eV at −1.", "A shallow level's depth isn't the hybrid's own, since the model takes the mass and permittivity that the study in r²SCAN used. HSE06 often makes so wide a gap too narrow, by a few tenths of an eV or, in the widest, by over 2 eV, so levels may lie further from one edge or both than is given, and one just inside the true gap may be missed."], "on DD-RSH-CAM": ["Our DFT code then relaxed the perfect cell and four of the defect's structures in DD-RSH-CAM, on the same lattice. The perfect cell's atoms moved by up to 0.02 Å, which gained 0.03 eV, and the defect's structures were given the same moves beforehand. The valence-band top and the gap of 3.37 eV are DD-RSH-CAM's by our DFT code for the crystal's own cell, whose atoms were relaxed likewise, but on a k-mesh and with its symmetry kept. That widened the gap by 0.01 eV. DD-RSH-CAM's share of exact exchange falls from 100% at short range to 17% at long range, which is the inverse of the crystal's electronic permittivity, and is half way between at 0.4 Å.", "At each structure's end our DFT code searched for a lower electronic state, with the net spin free. The atoms were held in that search, so it can miss a state that is lower only once they have moved. For the states that count it found none more than 0.03 eV lower.", "With r²SCAN, VASP also relaxed the states that are stable or nearly so in a larger supercell, of 96 atoms whose images lie 14.1 Å apart, and corrected them likewise. That changed their energies by −0.01 eV at +1 and −0.05 eV at 0. DD-RSH-CAM wasn't run in that cell, and its energies at those charges are given the same changes. Any other charge takes the change of the nearest one that was repeated without a trapped carrier. Where its own electron is spread and not trapped, that state takes the change of the one without it.", "As the Fermi level rises through the gap, the defect's charge goes from +1 to −1. (+1/−1) lies 3.33 eV above the valence-band top and 0.04 eV below the conduction-band bottom. It takes more than one electron at once, but there the charge 0 lies 0.01 eV higher by a hydrogen-like estimate, so near that a negative U isn't shown.", "Counting from the valence-band top, the study from r²SCAN's energies, in HSE06's gap of 2.6 eV, has (+1/0) at 2.54 eV. That puts (+1/0) 0.10 eV below HSE06's conduction-band bottom. That study's energy at a charge of 0 isn't plain r²SCAN's, whose self-interaction tends to spread a carrier. The trapped electron's energy is taken from its orbital, as calculated in the same structure without that carrier. Not all of that study's levels are settled.", "At a charge of +1, it has 4 Se at 2.57 Å, where Mg had 4 Se at 2.53 Å. At a charge of −1, it has 3 Se at 2.74 Å and 3 Zn at 3.03 to 3.06 Å, where Mg had 4 Se at 2.53 Å (of which 1 Se is now 3.55 Å away), and lies 1.4 Å off the site.", "The defect's own relaxation in DD-RSH-CAM gained 0.00 eV at +1, 0.00 eV at 0 and 0.01 eV at −1.", "No starting structure put a second electron into the first one's distortion, so a state with two may lie lower than any here, which would deepen its level or add one.", "A charge of 0 came out stable in r²SCAN, and here its energy is only an estimate, so the level that skips it may be false.", "The level (+1/−1) lies so near the conduction-band bottom that the charge −1 may not be stable."]}, "run_times": ["HSE06 single point, with a search for lower states, in our DFT code (48 atoms): 113 s on 8 vCPUs (AMD EPYC).", "HSE06 relaxation, with a search for lower states, in our DFT code, 5 runs (48 atoms): 54 to 508 s each on 8 vCPUs (AMD EPYC, Intel Xeon).", "HSE06 band edges of the host in our DFT code (8 atoms): 8 s on 16 vCPUs (AMD EPYC).", "HSE06 relaxation of the host's own cell in our DFT code (8 atoms): 14 s on 8 vCPUs (AMD EPYC).", "HSE06 band edges of the host in our DFT code (8 atoms): 13 s on 8 vCPUs (AMD EPYC).", "DD-RSH-CAM single point, with a search for lower states, in our DFT code (48 atoms): 151 s on 8 vCPUs (AMD EPYC).", "DD-RSH-CAM relaxation, with a search for lower states, in our DFT code, 5 runs (48 atoms): 108 to 587 s each on 8 vCPUs (AMD EPYC, Intel Xeon).", "DD-RSH-CAM band edges of the host in our DFT code (8 atoms): 13 s on 16 vCPUs (AMD EPYC).", "DD-RSH-CAM relaxation of the host's own cell in our DFT code (8 atoms): 32 s on 8 vCPUs (Intel Xeon).", "DD-RSH-CAM band edges of the host in our DFT code (8 atoms): 18 s on 8 vCPUs (Intel Xeon).", "HSE06 single point of a reference in our DFT code, 2 runs (1 to 2 atoms): 15 to 17 s each on 8 vCPUs (AMD EPYC).", "r²SCAN single point, with a search for lower states, in our DFT code, 3 runs (48 atoms): 37 to 40 s each on 8 vCPUs (AMD EPYC).", "r²SCAN single point of a reference in our DFT code, 2 runs (1 to 2 atoms): 3 to 12 s each on 8 vCPUs (AMD EPYC, Intel Xeon)."]}